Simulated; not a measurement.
{"formula": "LiHSO4", "space_group": "P2_1/c", "property": "a calculation that gave no result", "of": {"calculation": "the peeling of one layer"}, "method": {"name": "the peeling of one layer, for the crystal as relaxed in r²SCAN+rVV10", "program": "The DFT code for the ground state"}, "notes": ["The remaining notes are on the crystal's structure and ground state.", "The gap in r²SCAN+rVV10 is typically 20 to 30% too narrow, by our tests."], "structure": {"cell": {"a": 4.928, "b": 7.199, "c": 8.563, "beta": 92.77}, "sites": [["Li", "4e", 0.0128, 0.1978, 0.0047], ["H", "4e", 0.3427, 0.6166, 0.2684], ["S", "4e", 0.2901, 0.5164, 0.7887], ["O", "4e", 0.1793, 0.5083, 0.6265], ["O", "4e", 0.1936, 0.1336, 0.3825], ["O", "4e", 0.2506, 0.7001, 0.8582], ["O", "4e", 0.3955, 0.0024, 0.7165]], "relaxed_in": "r²SCAN+rVV10", "starting_structure": "a calculated one from the Materials Project"}, "ground_state": {"method": "r²SCAN+rVV10", "program": "dft", "energy_above_hull_meV_per_atom": 0, "magnetic_order": "none"}, "notes_on_the_results": {"notes": ["One of the crystal's layers was to be taken out into vacuum, but its cell was still changing at our limit on its steps."]}, "run_times": {"this_calculation": ["r²SCAN+rVV10 single point, 2 runs (28 atoms): 19 s (12 k-points, cell with vacuum) and 23 s (72 k-points) on 16 vCPUs.", "r²SCAN+rVV10 relaxation in a fixed cell, 11 runs (28 atoms, 12 k-points, cell with vacuum): from 76 s (8 steps) to 5.8 min (17 steps) on 16 vCPUs, summing to 36 min.", "Together these used 9.9 vCPU-hours."]}}